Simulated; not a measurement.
{"formula": "CaNi2P2", "space_group": "P4/nmm", "property": "electric field gradients and quadrupole couplings", "method": {"name": "r²SCAN", "program": "our DFT code", "known_error": "In our tests on 74 crystals, 83 quadrupole couplings of various elements lay typically 10% from the measured ones, and within 25% four times in five, though small ones can be far off."}, "notes": ["The gradients are for atoms at rest. Vzz is the tensor's principal value of largest size. A coupling is the size of eQVzz/h, for the isotope's tabulated quadrupole moment Q (Stone, IAEA, INDC(NDS)-0833, 2021). A site's number counts its element's sites in the structure's order."], "caution": "Some of these results are doubtful; see the notes after them.", "values": {"sites": {"Ca": {"Vzz_1e21_V_per_m2": 0.49, "asymmetry": 0.0, "Vzz_axis": "along c", "isotope": "43Ca", "quadrupole_coupling_size_MHz": 0.486, "highest_NQR_line_MHz": 0.104}, "Ni1": {"Vzz_1e21_V_per_m2": -0.07, "asymmetry": 0.0, "isotope": "61Ni", "quadrupole_coupling_size_MHz": 0.258, "highest_NQR_line_MHz": 0.129}, "Ni2": {"Vzz_1e21_V_per_m2": -2.09, "asymmetry": 0.0, "isotope": "61Ni", "quadrupole_coupling_size_MHz": 8.19, "highest_NQR_line_MHz": 4.1}, "P1": {"Vzz_1e21_V_per_m2": -6.19, "asymmetry": 0.0}, "P2": {"Vzz_1e21_V_per_m2": 0.32, "asymmetry": 0.0}}}, "structure": {"origin_choice": 2, "cell": {"a": 3.945, "c": 9.204}, "sites": [["Ca", "2c", 0.25, 0.25, 0.2521], ["Ni", "2a", 0.75, 0.25, 0], ["Ni", "2c", 0.25, 0.25, 0.618], ["P", "2b", 0.75, 0.25, 0.5], ["P", "2c", 0.25, 0.25, 0.8686]], "relaxed_in": "r²SCAN", "starting_structure": "a calculated one from the Alexandria database"}, "ground_state": {"method": "r²SCAN", "program": "our DFT code", "energy_above_hull_meV_per_atom": 53, "magnetic_order": "none"}, "notes_on_the_results": {"notes": ["The gradient at Ni1 and Ni2 is less sure than the known error says. In our repeats of gradients over 0.3 × 10²¹ V/m² that passed our other checks, our DFT code's and VASP's sizes differed by over a quarter at 17 of 48 sites of Ni and 12 of 44 of Ir, against 4% of all others.", "At Ni1, Ni2, P1 and P2, a coarser mesh of k-points may change the gradient by up to a quarter, or by 0.04 × 10²¹ V/m² where it is small.", "The remaining notes are on the crystal's structure and ground state.", "The crystal lies 53 meV per atom above another structure of this formula, one from the Materials Project in space group I4/mmm."]}, "run_times": {"this_property": ["Our DFT code, r²SCAN single point with electric field gradients (10 atoms, 2,700 k-points): 15 s on 16 vCPUs (AMD EPYC).", "Our DFT code, r²SCAN single point with electric field gradients (10 atoms, 1,280 k-points): 22 s on 4 vCPUs (AMD EPYC).", "Together these used 5.5 vCPU-minutes."]}}